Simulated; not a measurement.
{"formula": "V6RhIr", "space_group": "Pm-3", "property": "electric field gradients and quadrupole couplings", "method": {"name": "r²SCAN", "program": "dft", "known_error": "In our tests on 74 crystals, 83 quadrupole couplings of various elements lay typically 10% from the measured ones, and within 25% four times in five, though small ones can be far off."}, "notes": ["The gradients are for atoms at rest. Vzz is the tensor's principal value of largest size. A coupling is the size of eQVzz/h, for the isotope's tabulated quadrupole moment Q (Stone, IAEA, INDC(NDS)-0833, 2021).", "Spin–orbit coupling is left out, which can move the gradients at and beside Ir. In our tests it moved some heavy elements' by next to nothing, and Bi's in Bi₂Se₃ by over half."], "caution": "Some of these results are doubtful; see the notes after them.", "values": {"sites": {"V": {"Vzz_1e21_V_per_m2": 1.17, "asymmetry": 0.85, "Vzz_axis": "along ⟨100⟩ (towards a neighbouring V)", "isotope": "51V", "quadrupole_coupling_size_MHz": 1.47, "highest_NQR_line_MHz": 0.29}, "Rh": {"Vzz_1e21_V_per_m2": 0.0}, "Ir": {"Vzz_1e21_V_per_m2": 0.0}}}, "structure": {"cell": {"a": 4.752}, "sites": [["V", "6f", 0.25, 0, 0.5], ["Rh", "1a", 0, 0, 0], ["Ir", "1b", 0.5, 0.5, 0.5]], "relaxed_in": "r²SCAN", "starting_structure": "a calculated one from the Open Quantum Materials Database"}, "ground_state": {"method": "r²SCAN", "program": "dft", "energy_above_hull_meV_per_atom": 1, "magnetic_order": "none"}, "notes_on_the_results": {"notes": ["By Löwdin's projections, V's d orbitals hold 3.97 electrons, and dxy + dx²−y² − (dxz + dyz)/2 − dz² is −0.39, with z along the axis of Vzz. These counts move charge from anions to cations, so they compare only between sites with like neighbours, and to about 0.03 electron. A positive imbalance makes Vzz more positive, but uneven p orbitals, which aren't counted, often outweigh it.", "Where the asymmetry is near 1, Vzz's sign and axis say little."]}, "run_times": {"this_property": ["r²SCAN single point with electric field gradients (8 atoms, 3,456 k-points): 9 s on 16 vCPUs (AMD EPYC).", "r²SCAN single point with electric field gradients (8 atoms, 2,000 k-points): 17 s on 4 vCPUs (AMD EPYC).", "r²SCAN single point (8 atoms, 864 k-points): 16 s on 4 vCPUs (AMD EPYC).", "Together these used 4.6 vCPU-minutes."]}}